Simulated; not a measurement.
{"step": "Co(CH3CH(CH3)NCHCNCH(CH3)CH3)* → Co* + CH3CH(CH3)NCHCNCH(CH3)CH3*", "face": "CoSi₂(110)", "about": "Part of a network of reactions for the thermal atomic layer deposition of CoSi2 on itself. The slab was cut from the crystal at rev-vdW-DF2's lattice (a = 5.349 Å), and is 7.6 Å thick, with its lowest 60% of atoms held and Co and Si outermost. In rev-vdW-DF2 its surface energy is 16% above that of the lowest face that was tried, (111), at chemical potentials midway between those of the film's equilibria with its two neighbouring solids. In rev-vdW-DF2's tests of this slab with Cl, CO and an adatom, a finer k-mesh than the energies' moved an energy of adsorption by up to 0.03 eV (1.8%), a wider cell (where the site was the same) by 0.02 eV (1.3%), and more held layers by 0.03 eV (1.8%), where the percentages are of those energies' mean size.", "method": "Plane-wave PAW DFT in our DFT code. rev-vdW-DF2 made the structures and vibrations, from starts that learned potentials proposed, and r²SCAN+rVV10, optB88-vdW and RPBE are single points on those structures. optB88-vdW is close kin to rev-vdW-DF2, so their agreement shows little, and RPBE has no dispersion, so it binds large fragments too weakly. A star marks what is adsorbed. Each fragment is alone in its cell on a clean face, where a film that grows is crowded and rough. Energies are electronic, with no zero-point energy unless they say so. The slab is Co40Si80, with its lowest 72 atoms held, in a cell of 1.62 nm² by 25 Å, with a dipole correction. Its k-mesh is 2×2 shifted for structures and 2×2 shifted for energies, which are extrapolated from a Gaussian smearing of 0.2 eV. Each energy had a search for lower electronic states. rev-vdW-DF2's also tested for a magnet, and the other methods have spin only where it found one. Wavenumbers are with the slab held still, so by the reduced mass the stretch of a bond to one of its atoms is too low, by up to about half where that atom is much the lighter. Reactants and products are each at their lowest found, and apart, from runs that aren't among those timed here. Atoms count as bonded within 1.22 times the sum of their covalent radii plus 0.1 Å, and hollows of different stacking aren't told apart.", "search": "The learned potential PET-MAD began 32 scans, and refined the lowest, which it also tried at 24 other places. Another learned potential climbed from 32 copies of the lowest tops. DFT tried 1 of the lowest paths, and a lower one may exist. Moves between sites and conformers are taken to be faster than the step. One calculator jumped between all these structures, which is the likely cause of any warning on its trajectory's energy.", "known_errors": ["Against 15 barriers of small molecules on Ru, Rh, Ir and NiAl, derived from measurements (three are those of functionals that match molecular beams, one of them RPBE), the mean absolute error was 0.41 eV (46% of the mean size) in rev-vdW-DF2, 0.50 (55%) in r²SCAN+rVV10, 0.35 (39%) in optB88-vdW and 0.16 (18%) in RPBE. On average rev-vdW-DF2 put the 7 from the gas 0.56 eV (77%) too low, the 5 splittings on the surface 0.29 eV (31%) too low and the 3 recombinations 0.28 eV (22%) too high. In rev-vdW-DF2, 29 differences between them of over 0.2 eV (0.87 on average) were 58% off, and 86% had the right sign. So rev-vdW-DF2 missed our pass mark (0.2 eV and 25%, with differences under 50% off and 85% right in sign). RPBE met it. Trends between faces are barely tested. No measured case had a halogen, a precursor or a large ligand, or was on Mo or a silicide.", "In all 26 whole reactions that were checked against tabulated enthalpies (of metal halides, carbonyls and RuO₄), all four methods put the way from the gaseous precursor to the film too far uphill, by a mean 1.6 to 1.9 eV a molecule (47% to 57% of the mean size). Their spread doesn't show this error, and how it's shared among the steps is unknown.", "A random 162 steps were searched again on PET-MAD alone, about three times as hard and from another seed. In rev-vdW-DF2 its top was over 0.1 eV lower (about 14% of a typical barrier) in 24, and that much higher in 11. Only 10 of the lower ones were converged saddles that lead to the products, and those were at most 0.5 eV lower.", "As a test of the program alone, VASP made r²SCAN+rVV10 single points on the same structures for 1099 steps of smaller fragments without spin. Its barriers differed from our DFT code's by a mean 0.004 eV (0.6% of their mean size), and by at most 0.03."], "outcome": "The top is a saddle that was converged on DFT's forces, with a negative curvature along its mode. DFT relaxations from its two sides gave the structures before and after it. Those could stop at 0.05 eV/Å, so either may be a shelf and no true minimum.", "top_above_the_reactants_eV": {"rev-vdW-DF2": 0.23, "r²SCAN+rVV10": 0.2, "optB88-vdW": 0.2, "RPBE": 0.19, "range": "0.04 eV, 20% of their mean size (0.03 eV without RPBE)"}, "reaction_energy_eV": {"rev-vdW-DF2": -0.69, "r²SCAN+rVV10": -0.86, "optB88-vdW": -0.7, "RPBE": -0.58, "range": "0.28 eV, 40% of their mean size (0.17 eV without RPBE)", "signs": "agree"}, "rates": {"about": "By transition-state theory, at kT/h over the highest in free energy of the top and the two sides, with no tunnelling, diffusion or count of equivalent paths. Where two fragments meet, a constant is per site, and is to be multiplied by both coverages. The adsorbate's atoms vibrate harmonically on a rigid slab, with imaginary modes and those under 50 cm⁻¹ raised to that, which understates the entropy of what is loosely bound.", "°C": [200, 300, 400], "forward": {"rev-vdW-DF2_zero_point_change_to_the_top_eV": 0.0, "rev-vdW-DF2_prefactor_over_the_top_at_300_°C_per_s": "3.1e+12", "log10_rate_constant_per_s": {"rev-vdW-DF2": [10.0, 10.5, 10.8], "r²SCAN+rVV10": [10.3, 10.7, 11.0], "optB88-vdW": [10.4, 10.8, 11.0], "RPBE": [10.4, 10.8, 11.0], "range": [0.4, 0.3, 0.2], "range_without_RPBE": [0.4, 0.3, 0.2]}}, "backward": {"rev-vdW-DF2_zero_point_change_to_the_top_eV": -0.01, "rev-vdW-DF2_prefactor_over_the_top_at_300_°C_per_s": "1.0e+13", "log10_rate_constant_per_s": {"rev-vdW-DF2": [3.4, 5.1, 6.3], "r²SCAN+rVV10": [1.8, 3.8, 5.2], "optB88-vdW": [3.6, 5.3, 6.5], "RPBE": [4.9, 6.3, 7.3], "range": [3.1, 2.5, 2.1], "range_without_RPBE": [1.8, 1.5, 1.3]}}}, "in_rev-vdW-DF2": {"apart": {"Co(CH3CH(CH3)NCHCNCH(CH3)CH3)*": "Co to 4 Co and 6 Si; N to 1 Si; C to 1 Si; N to 1 Co", "Co*": "Co to 4 Co and 6 Si", "CH3CH(CH3)NCHCNCH(CH3)CH3*": "N to 1 Si; C to 1 Si; C to 1 Co; N to 1 Co and 1 Si"}, "along_the_path": {"before": {"eV_against_the_top_on_the_structures_mesh": -0.06, "parting_Co1–N12_Å": 2.13, "bonded": "Co to 4 Co and 6 Si; N to 1 Si; C to 1 Si; N to 1 Co"}, "top": {"eV_against_the_top_on_the_structures_mesh": 0.0, "parting_Co1–N12_Å": 2.53, "bonded": "Co to 4 Co and 6 Si; N to 1 Si; C to 1 Si; N to 1 Co"}, "after": {"eV_against_the_top_on_the_structures_mesh": -0.24, "parting_Co1–N12_Å": 3.27, "bonded": "Co to 4 Co and 6 Si; N to 1 Si; C to 1 Si; N to 1 Co"}}, "at_the_top": {"bonds_to_the_slab_Å": {"Co1–Si(s)": [2.31, 2.33, 2.34, 2.38, 2.45, 2.62], "Co1–Co(s)": [2.54, 2.64, 2.65, 2.72], "N12–Si(s)": [1.85], "C13–Si(s)": [1.87], "N16–Co(s)": [1.91]}, "own_bonds_Å": {"C2–C6": 1.53, "C6–C8": 1.53, "C6–N12": 1.49, "N12–C13": 1.37, "C13–C14": 1.4, "C14–N16": 1.34, "N16–C17": 1.49, "C17–C19": 1.53, "C17–C23": 1.53}, "bader_charge_e": -1.45, "bader_charges_e": {"Co1": -0.15, "C2": 0.03, "C6": 0.32, "C8": 0.02, "N12": -1.36, "C13": -0.21, "C14": 0.48, "N16": -1.03, "C17": 0.33, "C19": 0.02, "C23": 0.02}, "work_function_eV": {"clean": 5.1, "with_it": 4.19}, "d_band_centre_of_the_bonded_atoms_when_clean_eV": -1.27, "largest_move_of_a_slab_atom_Å": 0.27, "wavenumbers_cm-1": "48i 44 48 74 88 108 116 142 182 187 195 202 206 216 219 227 241 296 310 378 389 418 466 482 502 535 612 749 799 827 839 899 903 905 925 929 946 1087 1098 1103 1111 1144 1148 1184 1214 1292 1304 1306 1345 1348 1350 1364 1367 1395 1425 1427 1428 1430 1431 1440 1444 1449 1450 2890 2934 2935 2936 2944 2949 3002 3003 3007 3012 3012 3015 3019 3023 3050", "structure_Å": "Co1 0.00 0.00 -0.06; C2 -0.72 -0.20 3.79; H3 -1.06 0.39 4.65; H4 0.03 0.38 3.24; H5 -0.23 -1.11 4.18; C6 -1.90 -0.53 2.89; H7 -2.34 0.42 2.54; C8 -3.01 -1.33 3.58; H9 -2.66 -2.29 3.98; H10 -3.84 -1.53 2.88; H11 -3.42 -0.74 4.42; N12 -1.45 -1.19 1.64; C13 -0.76 -2.37 1.59; C14 -0.56 -3.38 2.53; H15 -0.72 -3.26 3.61; N16 -0.16 -4.58 2.07; C17 0.15 -5.62 3.08; H18 0.46 -6.50 2.50; C19 -1.11 -6.00 3.87; H20 -1.93 -6.27 3.19; H21 -0.89 -6.86 4.52; H22 -1.45 -5.18 4.52; C23 1.32 -5.20 3.96; H24 1.07 -4.33 4.59; H25 2.19 -4.93 3.34; H26 1.61 -6.03 4.62; Co(s) 1.06 1.40 -1.89; Co(s) -1.11 -1.67 -1.79; Si(s) 1.11 -0.91 -1.95; Si(s) -1.15 0.67 -1.97; Co(s) -2.20 1.46 -0.11; Co(s) 2.14 -1.69 -0.07; Si(s) -0.04 2.31 0.00; Si(s) -2.31 -0.83 0.04; Si(s) 2.25 0.62 0.02; Si(s) 0.05 -2.62 -0.08; Co(s) -0.02 -4.95 0.20"}}, "notes": ["Whatever has over nine atoms other than H is in a wider cell than the rest. Each energy is taken against its own cell's clean slab."], "run_times": ["a search for a fragment's poses with the learned potential PET-MAD (146 atoms): 2,227 s on 16 vCPUs (Intel Xeon).", "a search for a step's saddles with the learned potential PET-MAD (146 atoms): 4,600 s on 16 vCPUs (Intel Xeon).", "rev-vdW-DF2 search for a saddle and its ends in our DFT code, with the learned potential PET-MAD choosing the steps (146 atoms): 1,219 s on 16 vCPUs (Intel Xeon).", "rev-vdW-DF2 relaxation of a slab in our DFT code (120 atoms): 55 s on 16 vCPUs (AMD EPYC).", "rev-vdW-DF2 single point on a slab in our DFT code, with a search for lower electronic states, 3 runs (120 to 146 atoms): 35 to 497 s each on 16 vCPUs (AMD EPYC).", "r²SCAN+rVV10 single point on a slab in our DFT code, with a search for lower electronic states, 2 runs (120 to 146 atoms): 339 to 578 s each on 16 vCPUs (Intel Xeon).", "optB88-vdW single point on a slab in our DFT code, with a search for lower electronic states, 2 runs (120 to 146 atoms): 44 to 130 s each on 16 vCPUs (AMD EPYC, Intel Xeon).", "RPBE single point on a slab in our DFT code, with a search for lower electronic states, 2 runs (120 to 146 atoms): 37 to 92 s each on 16 vCPUs (AMD EPYC, Intel Xeon).", "searches for saddles and their ends with a learned potential, and not DFT (146 atoms): 39 s on one shared H100.", "rev-vdW-DF2 force constants of an adsorbate by finite differences in our DFT code, 5 runs (146 atoms): 623 to 1,510 s each on 16 vCPUs (AMD EPYC, Intel Xeon)."]}